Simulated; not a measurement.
{"formula": "Ti3Ru4Sn", "space_group": "Pmmm", "property": "plasma frequency and Fermi velocity", "method": {"name": "r²SCAN", "program": "The DFT code and BoltzTraP2 26.3.1", "known_error": "In our tests on 28 metals, its plasma frequencies missed the measured ones by 13% in the median and were mostly too high, most of all in the magnets Fe and FeSn, at 1.7 and 2.6 times the measured."}, "notes": ["BoltzTraP2 interpolated the bands from 756 irreducible k-points. The sums over the Fermi surface are at 300 K, without spin–orbit coupling. The plasma frequency is Drude's, unscreened. All electrons are taken to have one mean free path λ, which isn't calculated. Correlations that make electrons heavier are left out."], "values": {"plasma_frequency_eV": 2.14, "rms_fermi_velocity_1e5_m_per_s": 4.57, "resistivity_times_mean_free_path_1e-16_ohm_m2": 51.8, "lowest_plasma_frequency_eV": 1.58, "highest_plasma_frequency_eV": 2.81, "resistivity_times_mean_free_path_along_best_axis_1e-16_ohm_m2": 32.8, "resistivity_times_mean_free_path_along_worst_axis_1e-16_ohm_m2": 86.1}, "structure": {"cell": {"a": 3.116, "b": 4.369, "c": 8.757}, "sites": [["Ti", "1a", 0, 0, 0], ["Ti", "2r", 0, 0.5, 0.2482], ["Ru", "1f", 0.5, 0.5, 0], ["Ru", "1h", 0.5, 0.5, 0.5], ["Ru", "2s", 0.5, 0, 0.2407], ["Sn", "1c", 0, 0, 0.5]], "relaxed_in": "r²SCAN", "starting_structure": "a calculated one from the Alexandria database"}, "ground_state": {"method": "r²SCAN", "program": "dft", "energy_above_hull_meV_per_atom": 46, "magnetic_order": "none"}, "notes_on_the_results": {"notes": ["The plasma frequency is 2.81 eV along a, 1.84 along b and 1.58 along c, with a root mean square of 2.14. On their own k-mesh, these sums have 0.13 states per eV and atom at the Fermi level.", "The resistivity times λ is 32.8 × 10⁻¹⁶ Ω m² along a, 63.2 along b and 86.1 along c, with a harmonic mean of 51.8."]}, "run_times": {"this_property": ["r²SCAN single point with band energies (8 atoms, 378 k-points, bands at 120 k-points): 17 s on 4 vCPUs (AMD EPYC).", "r²SCAN single point with band energies, 4 runs (8 atoms, 378 k-points): from 8 s (bands at 288 k-points) to 15 s (bands at 756 k-points) on 16 vCPUs (AMD EPYC), summing to 45 s.", "BoltzTraP2, band interpolation and Boltzmann transport, 3 runs (8 atoms): from 5 s (6 bands, 120 irreducible k-points) to 10 s (7 bands, 756 irreducible k-points) on 4 vCPUs (AMD EPYC), summing to 20 s.", "Together these used 14 vCPU-minutes."]}}